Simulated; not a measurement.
{"formula": "BaCaAu2Ge2", "space_group": "P-3m1", "property": "relaxed structure and formation energy", "method": {"name": "r²SCAN", "program": "our DFT code", "known_error": "On alloys and other crystals with few anions or none in our tests, it missed measured formation enthalpies by 0.05 eV per atom and volumes by 1.5% on average. Its competing phases and elements may have used any of our builds. Put on one zero, their energies agreed within 0.13 meV per atom in nine of ten, but about one magnetic run in fifty ended in another state."}, "notes": ["DFT took every step of the relaxation. No distortion of lower symmetry was looked for, except any that an order of spins or orbitals brings, so the crystal may be unstable against one.", "The values with spin–orbit coupling rest on a further run, with no atom moved. All the others leave it out. In our tests on six compounds, our DFT code and VASP differed by 0.01 eV per atom on average in the coupling's effect on the formation energy.", "The hull is built from a list of measured and predicted phases of these elements, in the same method. Most of those were relaxed by a learned potential and then loosely by DFT, which in a few left the potential's cell as it was.", "In our tests the cohesive energies of 22 transition metals missed by 0.4 eV per atom on average, and a compound carries its elements' errors in proportion.", "The states at the Fermi level are averaged over about 0.1 eV.", "The formation energy is relative to bcc Ba, fcc Ca, fcc Au and diamond Ge.", "Our list of phases has no other structure of this formula, so none was compared."], "values": {"formation_energy_eV_per_atom": -0.724, "energy_above_hull_meV_per_atom": 49, "cohesive_energy_eV_per_atom": 3.85, "band_gap_eV": 0.0, "states_at_fermi_level_per_eV_per_atom": 0.42, "unenhanced_sommerfeld_coefficient_mJ_per_K2_per_mol_of_atoms": 0.98, "density_g_per_cm3": 8.19, "volume_Å3_per_atom": 24.21, "magnetic_order": "none", "formation_energy_with_spin_orbit_eV_per_atom": -0.738, "band_gap_with_spin_orbit_eV": 0.0, "states_at_fermi_level_with_spin_orbit_per_eV_per_atom": 0.41, "dimensions_of_bonding": 3, "is_polar": false, "nearest_neighbours_Å": {"Au–Ge": 2.66, "Ca–Au": 3.06, "Ba–Ge": 3.54}, "neighbours": {"Ba": "6 Ge at 3.54 Å, 6 Au at 3.60 Å and 2 Ca at 3.97 Å", "Ca": "6 Au at 3.06 Å, 6 Ge at 3.11 Å and 2 Ba at 3.97 Å", "Au": "4 Ge (3 at 2.66 and 1 at 3.15 Å), 3 Ca at 3.06 Å and 3 Ba at 3.60 Å", "Ge": "4 Au (3 at 2.66 and 1 at 3.15 Å), 3 Ca at 3.11 Å and 3 Ba at 3.54 Å"}, "lowest_mixture_of_other_formulas": [{"formula": "CaAuGe", "space_group": "Pnma", "share_of_atoms": 0.5, "formation_energy_eV_per_atom": -0.788, "structure_is_from": "the Materials Project"}, {"formula": "Ba2AuGe3", "space_group": "Fmmm", "share_of_atoms": 0.333, "formation_energy_eV_per_atom": -0.731, "structure_is_from": "OQMD"}, {"formula": "BaAu2", "space_group": "P6/mmm", "share_of_atoms": 0.167, "formation_energy_eV_per_atom": -0.816, "structure_is_from": "the Materials Project"}], "energy_above_that_mixture_meV_per_atom": 49, "lower_form_from_a_second_start": {"space_group": "P-3m1", "cell": {"a": 4.489, "c": 8.544}, "sites": [["Ba", "1a", 0, 0, 0], ["Ca", "1b", 0, 0, 0.5], ["Au", "2d", "1/3", "2/3", 0.2908], ["Ge", "2d", "1/3", "2/3", 0.7239]]}}, "structure": {"cell": {"a": 4.596, "c": 7.939}, "sites": [["Ba", "1a", 0, 0, 0], ["Ca", "1b", 0, 0, 0.5], ["Au", "2d", "1/3", "2/3", 0.3071], ["Ge", "2d", "1/3", "2/3", 0.7041]], "relaxed_in": "r²SCAN", "before_relaxation": {"source": "a calculated one from the Alexandria database", "space_group": "P-3m1", "cell": {"a": 4.638, "c": 8.037}, "sites": [["Ba", "1a", 0, 0, 0], ["Ca", "1b", 0, 0, 0.5], ["Au", "2d", "1/3", "2/3", 0.3044], ["Ge", "2d", "1/3", "2/3", 0.7062]]}}, "notes_on_the_results": {"notes": ["Started from a learned potential's guess instead, DFT relaxes the crystal into another form, with space group P-3m1 and 24.86 Å³ per atom, which is 7 meV per atom lower, and which the energy above the hull doesn't count. That form is antiferromagnetic, with moments of up to 0.12 μB within atomic spheres.", "Neighbours in that form: Ba has 6 Ge at 3.50 Å and 6 Au at 3.59 Å. Ca has 6 Au at 3.15 Å and 6 Ge at 3.22 Å. Au has 3 Ge at 2.59 Å, 3 Ca at 3.15 Å and 3 Ba at 3.59 Å. Ge has 3 Au at 2.59 Å, 3 Ca at 3.22 Å and 3 Ba at 3.50 Å.", "The other values and the later notes are of the crystal, and not of that form.", "No lower state came from starting with parallel or opposed spins."]}, "run_times": {"relaxation_and_ground_state": ["The learned potential PET-MAD, first guess at the structure, which DFT may not use (6 atoms): 13 s on 4 vCPUs (AMD EPYC).", "Our DFT code, r²SCAN single point, 19 runs: from 7 s (6 atoms, 243 k-points, light settings) to 32 s (6 atoms, 726 k-points, spin-polarised) on 4 vCPUs (AMD EPYC), summing to 4.6 min.", "Our DFT code, r²SCAN single point, 5 runs (12 atoms, spin-polarised): from 13 s (363 k-points) to 25 s (128 k-points, light settings) on 16 vCPUs (AMD EPYC), summing to 90 s.", "Our DFT code, r²SCAN relaxation, 3 runs: from 12 s (6 atoms, 847 k-points, 5 steps) to 21 s (6 atoms, 375 k-points, spin-polarised, 6 steps) on 16 vCPUs (AMD EPYC), summing to 51 s.", "Our DFT code, r²SCAN relaxation, 4 runs (6 atoms): from 18 s (375 k-points, 5 steps) to 20 s (320 k-points, 6 steps) on 4 vCPUs (AMD EPYC), summing to 76 s.", "Our DFT code, r²SCAN single point with band energies (6 atoms, 375 k-points, bands at 207 k-points): 19 s on 4 vCPUs (AMD EPYC).", "Our DFT code, r²SCAN single point with density of states (6 atoms, 196 k-points, 1,568-point k-mesh for the density of states): 12 s on 4 vCPUs (AMD EPYC).", "Our DFT code, r²SCAN+SOC single point with density of states (6 atoms, 196 k-points, 1,568-point k-mesh for the density of states): 19 s on 16 vCPUs (AMD EPYC).", "Together these used 69 vCPU-minutes."]}}